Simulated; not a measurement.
{"formula": "K2RuONI5", "space_group": "Pnma", "property": "barrier to an ion's migration", "of": {"ion": "K", "charge": 1, "mechanism": "vacancy", "path": "the easiest"}, "method": {"name": "r²SCAN+rVV10 in a supercell, on paths from nudged elastic bands in the learned potential PET-MAD", "program": "The DFT code, with UPET 0.3.1 and ASE 3.30 for the paths", "known_error": "For vacancies of singly charged cations in eleven crystals in our tests, plain r²SCAN missed measured barriers by 0.1 eV on average, and at worst by 0.3 eV."}, "notes": ["The barrier is the least energy, above the lowest form of one isolated vacancy, at which the hops that were found join into an endless path. The energy to make the vacancy, its binding to other defects, and zero-point motion are left out.", "The supercell has 80 atoms and repeats every 13.9 Å, with the crystal's lattice held. The vacancy is made by removing K⁺, against a uniform background charge, so no polaron goes with it.", "The potential's own figures and the size corrections come from structures that the learned potential PET-MAD relaxed and DFT didn't. The potential was trained on r²SCAN, and has no notion of charge.", "Each energy has its own size correction, for the strain between the defect and its periodic copies, which the potential finds in a cell of 320 atoms.", "The search follows a limited number of forms and hops, and can miss a lower path.", "Fixed settings of the search for hops, unless a run says otherwise: BFGS relaxes the defect's forms to 0.015 eV/Å or for 150 steps, whichever comes first. Each hop is first relaxed halfway along, in up to 5 of the roomiest ways past the atoms in between. Only hops that may bear on a barrier, and a few more, get a band, by one of those ways. Another way gets one only if its middle lies below that band's top, so a lower way can be missed. A band starts with 5 to 9 images between its ends, and has springs of 1 eV/Å² and the improved tangent. FIRE moves it to 0.3 eV/Å or for 25 steps, and then, with its top image climbing and looser limits for the others, to 0.04 eV/Å or for 80 steps. A band that passes a resting place is split there. A top image that hasn't settled is then moved on its own, by BFGS. A hop is given up if its ends relax to other places, if over 0.12 eV/Å is left on its top image, or if an atom jumps over 2.2 Å between images. In a larger cell BFGS relaxes each form and saddle to 0.01 eV/Å or for 110 steps, with a saddle kept from moving along its unstable mode, or along its band if none is found. It counts as lost there if its fastest atom's distance to one of its 4 nearest neighbours changes by over 0.3 Å. Any band still running 120 minutes into the search is stopped, and so is any relaxation at 180 minutes.", "Fixed settings of the denser bands in PET-MAD: up to 12 hops that still have no saddle, and may decide the easiest path or the barrier that was asked for, get such bands from two starts, and keep the lower. Those have 7 to 35 images between their ends, whatever number the run has set, and springs of 5 eV/Å². FIRE moves them whole for up to 250 steps, and only then do their top images climb, by BFGS. They are given up 220 minutes into the search, and in this potential the search's other two limits on time are 180 minutes longer than usual.", "Fixed settings of DFT's correction of a hop: it takes up to 10 quasi-Newton steps, which start from the potential's force constants and move no atom over 0.2 Å. They end once the next is predicted to change the energy by under 0.02 eV, or 0.06 after the last that is allowed, and that change is added. A saddle whose first forces reach 0.15 eV/Å (rms) is also tested by a step off it, if any step is left.", "The values leave out spin–orbit coupling.", "The remaining notes are on the crystal's structure and ground state.", "The gap of a halide in r²SCAN+rVV10 is typically 25 to 35% too narrow, by our tests.", "With spin–orbit coupling a gap in r²SCAN+rVV10 is usually too narrow, so it needn't be nearer the real one than the gap without."], "caution": "Some of these results are doubtful; see the notes after them.", "structure": {"cell": {"a": 14.663, "b": 11.529, "c": 7.714}, "sites": [["K", "8d", 0.1415, 0.0006, 0.1537], ["Ru", "4c", 0.1081, 0.25, 0.6816], ["O", "4c", 0.4673, 0.25, 0.0757], ["N", "4c", 0.0195, 0.25, 0.535], ["I", "4c", 0.0017, 0.25, 0.9735], ["I", "4c", 0.2218, 0.25, 0.4001], ["I", "4c", 0.261, 0.25, 0.8877], ["I", "8d", 0.1104, 0.0129, 0.6879]], "relaxed_in": "r²SCAN+rVV10", "starting_structure": "a calculated one from the Materials Project"}, "values": {"barrier_eV": 0.62, "path_crosses_the_crystal": "in the ac plane", "hops_calculated_in_DFT": [{"between": "two K sites", "length_Å": 5.0, "saddle_above_the_lowest_form_eV": 0.62}], "neighbours_of_the_moving_ion": {"at_the_limiting_saddle": "4 I at 3.28 Å and 1 O at 4.19 Å", "nearest_other_atom_there": "Ru at 4.29 Å", "nearest_I_there_had_they_not_moved": "2.81 to 2.94 Å", "nearest_I_when_it_is_on_its_lattice_site": "10 at 3.63 to 4.15 Å"}, "size_correction_in_the_barrier_eV": -0.01, "by_the_learned_potential_alone": {"barrier_eV": 0.68, "energies_along_the_limiting_hop_without_size_correction_eV": [0.0, 0.06, 0.2, 0.39, 0.59, 0.69, 0.64, 0.49, 0.26, 0.09, 0.0], "limiting_hop_bows_by_Å": 0.2}}, "ground_state": {"method": "r²SCAN+rVV10", "program": "dft", "energy_above_hull_meV_per_atom": 59, "magnetic_order": "none"}, "notes_on_the_results": {"notes": ["The path that was followed crosses the crystal along c. With other hops, which only the potential followed here and puts no higher than the limiting one, a path crosses the crystal in the ac plane.", "On the potential's vacancy and saddle, r²SCAN+rVV10 found forces of 0.07 eV/Å (rms). Relaxing them in r²SCAN+rVV10 moved atoms by up to 0.08 Å. That took 1 step for the vacancy and 1 step for the saddle.", "Of 10 candidate hops, the potential has a finished band for 8. With no correction for the cell's size, it has the limiting hop's top at 0.69 eV. The lowest hops that this calculation left to the potential are one of 4.78 Å along ⟨101⟩, with its top at 0.64 eV; one of 5.75 Å along b, at 1.20 eV; one of 5.78 Å along b, at 1.38 eV. Those with no finished band include one of 7.48 Å in the ac plane, whose roughly relaxed middle lies at 1.89 eV.", "Joining hops into one network in all three directions takes 1.20 eV, by a calculation that rests partly on structures which only the potential relaxed.", "To the potential this lattice is squeezed, with a mean pressure of 0.5 GPa, which can shift its own values.", "In the supercell the potential has 0.69 eV for the saddle that limits its own easiest path, and on the same structures, with no atom moved, a second potential, PET-OMat, has 0.64 eV.", "The remaining notes are on the crystal's structure and ground state.", "The ground state's band edges weren't searched for again with spin–orbit coupling, so its gap with that may be too wide."]}, "run_times": {"this_property": ["The learned potential PET-MAD, relaxations and nudged elastic bands for a vacancy's hops, then single points of the smaller cell in PET-OMat (79 atoms, at least 8 paths, minima and saddles relaxed again with 319 atoms): 14 min on 16 vCPUs (Intel Xeon).", "The learned potential PET-MAD, finite-difference Hessian to precondition DFT's steps, 2 runs (79 atoms): 82 to 83 s each on 4 vCPUs (AMD EPYC).", "r²SCAN+rVV10 single point, 4 runs (79 atoms, 1 k-point, charged cell): 13 to 44 s each on 16 vCPUs, summing to 1.7 min.", "Together these used 4.5 vCPU-hours."]}}